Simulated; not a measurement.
{"formula": "ThIrAl", "space_group": "P-62m", "property": "optical response and colour of a metal", "method": {"name": "r²SCAN", "program": "dft", "known_error": "In our tests on 21 metals, its reflectance near 633 nm missed the measured one by 4 percentage points in the median, but by 19 to 28 in copper, TiN and AuAl₂, and in an earlier test by 38 in VN."}, "notes": ["The spectrum is that of independent particles, without local fields or spin–orbit coupling. The free electrons' damping isn't calculated, but taken as 0.1 eV. The transitions between bands are smeared by 0.1 eV, and their lifetimes, which would smooth peaks and dips, are left out.", "A reflectance is a flat surface's at normal incidence, and the colour is that of its mirror reflection in daylight. They and ε are means over polarisations. The film is free-standing and has that mean ε, and the sunlight is AM1.5G. The sphere is far smaller than the wavelength, and a value for a range is a mean over photon energy.", "The lowest plasmon is taken as the first energy at which ε₁ rises through zero with an ε₂ under 2, or under 5 if that zero is sharp. The strongest peak of energy loss can lie far higher. Over 8 eV ε₁ often grazes zero, so the plasmon can be many eV wide, and another zero could have counted. Its energy hasn't been tested against measurement."], "caution": "The crystal's structure or ground state is in some doubt; see the notes after the results.", "structure": {"cell": {"a": 7.183, "c": 4.159}, "sites": [["Th", "3f", 0.4206, 0, 0], ["Ir", "1a", 0, 0, 0], ["Ir", "2d", "1/3", "2/3", 0.5], ["Al", "3g", 0.7734, 0, 0.5]], "relaxed_in": "r²SCAN", "starting_structure": "a calculated one from the Materials Project"}, "values": {"unscreened_plasma_energy_of_free_electrons_eV": 3.19, "least_unscreened_plasma_energy_over_polarisations_eV": 2.72, "polarisation_of_plasmon_and_onset": "along c", "lowest_plasmon_eV": 15.51, "interband_onset_eV": null, "reflectance_percent": {"450 nm": 48, "550 nm": 49, "633 nm": 52, "650 nm": 52}, "permittivity_at_633_nm": {"ε1": 3.0, "ε2": 20}, "interband_ε2": {"0.5 eV": 78, "0.75 eV": 52, "1 eV": 35, "1.25 eV": 31, "1.5 eV": 24, "2 eV": 20, "3 eV": 16, "5 eV": 12}, "colour_CIELAB": {"L*": 76, "a*": 2, "b*": 2, "C*": 3}, "sunlight_absorbed_by_an_opaque_piece_percent": 44, "daylight_through_a_10_nm_film_percent": 25, "width_of_hyperbolic_range_eV": 0.0, "absorption_of_a_small_sphere_in_water_um2_per_um3": {"400 to 700 nm": 13, "700 to 1350 nm": 5.4}, "mean_interband_ε2_from_800_to_2500_nm": 41}, "ground_state": {"method": "r²SCAN", "program": "dft", "energy_above_hull_meV_per_atom": 0, "magnetic_order": "none"}, "notes_on_the_results": {"notes": ["The free electrons' plasma energy is 3.19 eV (2.7 across c and 4.0 along c). The plasmon is given for light polarised along c, where the crystal conducts best. That polarisation's ε₁ first rises through zero at 1.63 eV, but with an ε₂ of 14 that is too damped to count as a plasmon. The lowest zero that is sharp, or has little loss, is the plasmon at 15.51 eV.", "For light polarised along c, the ε₂ of the transitions between bands is already over 1 at 0.3 eV, the lowest energy that is looked at, so no onset is given. A clear window, in which it stays under 1 just above the plasmon, is looked for only where the plasmon lies under 5 eV.", "At 633 nm, depending on the polarisation, it reflects 54% across c and 49% along c, a contrast of 5 points.", "The absorption of a small sphere of it in water has no strong, clear peak between 0.5 and 5 eV, but rises to 44 μm² per μm³ by 5 eV. The sphere's plasmon needs ε₁ near −3.5 and a small ε₂.", "From 0.96 eV to 1.63 eV, ε₁ is negative for one polarisation and positive for another, and that is the widest of several such stretches. But to count as hyperbolic it has to be larger in size than ε₂ in both, and no such range is 0.05 eV wide. Within that stretch it comes nearest at 1.48 eV, where ε is 2.8 + 28i across c and −4.6 + 18i along c.", "The remaining notes are on the crystal's structure and ground state.", "Learned potentials relaxed some other structures of this formula and put them higher, and DFT didn't calculate them, so one may still be lower."]}, "run_times": {"this_property": ["r²SCAN single point with independent-particle optics (9 atoms, 396 k-points, 105 empty bands): 22 min on 4 vCPUs (AMD EPYC)."]}}